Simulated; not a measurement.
{"formula": "La4GaTeS2", "space_group": "P2/m", "property": "orbital make-up of the electronic states", "method": {"name": "r²SCAN+rVV10, with Löwdin's projections of the states", "program": "our DFT code", "known_error": "In our tests on 61 crystals, our DFT code and VASP agreed within 0.05 eV on a centre and 1 point on a share nine times in ten, but another choice of orbitals often changes a share by 10 to 60% of itself, and typically moves a centre by 0.1 eV, or by 0.3 for an early metal's d and 0.7 for a metal's p."}, "notes": ["Our DFT code projects the states on free atoms' orbitals, made orthogonal by Löwdin's method, and our own script averages over energy, so counts and shares are approximate.", "A shell's centre is the mean energy of the middle 80% of its filled states, over all its element's atoms, and its marks are the means around their 10% and 90% points. Its count includes its share of the bonds, so a formally empty shell has one too.", "Energies are from the Fermi level, and states are counted down to −12 eV, or −17 for La 5d, Ga 4s, Ga 4p, Te 5s, Te 5p and S 3p. A shell may have gaps between its marks, so its centre is a mean and needn't be a level. Weight in a distant band can pull a mark far out, and the centre too.", "Densities of states are of both spins, and are converged to about 5%, except beside narrow peaks and in dips. Those at the Fermi level are averaged over about 0.1 eV, so beside a steep edge they take in its tail.", "The rest of the states lies in shells that aren't named, such as most elements' outer s, or in no orbital, as between the atoms. Most metals' empty p shells aren't projected on, so their neighbours' counts and shares take in part of that weight.", "The d shell of La is wide enough to take in part of the neighbours' states, so its weight in the filled states and at the Fermi level can be too high.", "The f shell of La is empty in the free atom, so its count is mixed in from other states, and its weight in the filled states and at the Fermi level depends much on the projection.", "These states are calculated without spin–orbit coupling, which would split Te 5p."], "structure": {"cell": {"a": 7.505, "b": 4.237, "c": 7.652, "beta": 108.59}, "sites": [["La", "2m", 0.2701, 0, 0.7704], ["La", "2n", 0.2642, 0.5, 0.2487], ["Ga", "1a", 0, 0, 0], ["Te", "1f", 0, 0.5, 0.5], ["S", "1e", 0.5, 0.5, 0], ["S", "1g", 0.5, 0, 0.5]], "relaxed_in": "r²SCAN+rVV10", "starting_structure": "a calculated one from the Alexandria database"}, "values": {"filled_shells": {"La 5d": {"electrons_per_atom": 2.1, "centre_eV": -2.68, "lower_mark_eV": null, "upper_mark_eV": -0.4}, "La 4f": {"electrons_per_atom": 0.2, "centre_eV": -2.18, "lower_mark_eV": -4.7, "upper_mark_eV": -0.2}, "Ga 4s": {"electrons_per_atom": 1.2, "centre_eV": -5.54, "lower_mark_eV": -5.9, "upper_mark_eV": -4.2}, "Ga 4p": {"electrons_per_atom": 2.2, "centre_eV": -0.81, "lower_mark_eV": -1.9, "upper_mark_eV": -0.3}, "Te 5s": {"electrons_per_atom": 1.5, "centre_eV": -11.89, "lower_mark_eV": -12.0, "upper_mark_eV": -11.8}, "Te 5p": {"electrons_per_atom": 4.3, "centre_eV": -3.61, "lower_mark_eV": -4.7, "upper_mark_eV": -3.0}, "S 3p": {"electrons_per_atom": 4.5, "centre_eV": -4.41, "lower_mark_eV": -5.0, "upper_mark_eV": -3.7}}, "states_at_the_fermi_level_per_eV_per_atom": 0.53, "mean_states_per_eV_per_atom_in_ranges_from_the_fermi_level": {"−1.5 to 0 eV": 0.58, "−0.3 to 0 eV": 0.39, "0 to 0.3 eV": 0.56, "0 to 1.5 eV": 0.81}, "shares_at_the_fermi_level_percent": {"La 5d": 62, "Ga 4p": 16, "La 4f": 12, "S 3p": 3, "Te 5p": 2, "the rest": 5}, "states_at_the_fermi_level_per_eV_per_atom_of_its_element": {"La 5d": 0.66, "La 4f": 0.13, "Ga 4s": 0.003, "Ga 4p": 0.66, "Te 5s": 0.002, "Te 5p": 0.076, "S 3p": 0.066}}, "ground_state": {"method": "r²SCAN+rVV10", "program": "our DFT code", "energy_above_hull_meV_per_atom": 68, "magnetic_order": "none"}, "notes_on_the_results": {"notes": ["Part of La 5d lies far down, among the s bands, which pull its lower mark down to −7.8 eV, so that isn't given as a value.", "Within 1.5 eV of the Fermi level the density of states, per eV and atom and averaged over about 0.1 eV, is highest (1.69) at the upper end of that range. Unaveraged, it is under 0.002, as in a gap or a very light band, from about −2.53 to −1.43 eV."]}, "run_times": {"this_property": ["Our DFT code, r²SCAN+rVV10 single point with density of states (8 atoms, 225 k-points, 1,296-point k-mesh for the density of states): 36 s on 16 vCPUs (AMD EPYC)."]}}